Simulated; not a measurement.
{"formula": "LaCoSeO6", "space_group": "P312", "property": "piezoelectric response", "method": {"name": "r²SCAN+U (U = 2.3 eV on Co), from the Berry phases and stresses of strained cells, the Born charges and the vibrations at Γ, at 0 K", "program": "dft", "known_error": "In our tests of r²SCAN on three crystals like wurtzite, d₃₃ was 2 to 20% from the measured one, and a soft crystal's coefficients, or those whose electrons' and atoms' parts largely cancel, can be much further off."}, "notes": ["The coefficients are the independent ones of one domain, in Voigt's notation, with x along a and y in the plane of a and b. e is for a held strain, and d for a free crystal. Both change sign in the inverted crystal.", "The remaining notes are on the crystal's structure and ground state.", "In a compound of low-spin Fe, Co or Ni without moments, the gap in r²SCAN+U can be too wide as well as too narrow."], "values": {"largest_longitudinal_e_C_per_m2": 0.26, "largest_longitudinal_d_pC_per_N": 2.6, "largest_shear_d_pC_per_N": 6.2, "size_of_hydrostatic_d_pC_per_N": 0.0, "largest_longitudinal_g_mV_m_per_N": 19.3, "largest_thickness_coupling_k2_percent": 0.2, "largest_shear_thickness_coupling_k2_percent": 1.1, "largest_clamped_film_e31f_C_per_m2": 0.47, "largest_harvesting_figure_GPa": 1.7, "e_C_per_m2": {"e14": -0.15, "e22": -0.26}, "d_pC_per_N": {"d14": -4.9, "d22": -2.6}, "elastic_constants_GPa": {"C11": 294, "C12": 135, "C13": 105, "C33": 238, "C44": 63.6, "C15": -30.7}}, "structure": {"cell": {"a": 4.898, "c": 5.225}, "sites": [["La", "1a", 0, 0, 0], ["Co", "1d", "1/3", "2/3", 0.5], ["Se", "1f", "2/3", "1/3", 0.5], ["O", "6l", 0.383, 0.0144, 0.6968]], "relaxed_in": "r²SCAN+U (U = 2.3 eV on Co)", "starting_structure": "a guess, made by putting other elements into another crystal's structure, and relaxing or resizing it with learned potentials"}, "ground_state": {"method": "r²SCAN+U", "program": "dft", "energy_above_hull_meV_per_atom": 38, "magnetic_order": "none"}, "notes_on_the_results": {"notes": ["The longitudinal e is largest in size along the lattice's [1 −1 0], at −0.26 C/m². Of that, +0.06 comes from the electrons with the atoms held, and −0.32 from the atoms' shifts, to which the vibration at 120 cm⁻¹ (62% La, 19% O and 11% Se, by kinetic energy) gives −0.18.", "A plate's most nearly longitudinal thickness vibration has a coupling k² of up to 0.2%, with the plate's normal along the lattice's [1 −1 0]. Along it, the static permittivity with the cell held is 14.9, and the stiffness against stretching is 294 GPa. A shear thickness vibration's k² is up to 1.1%, with the normal along (x, y, z) = (−0.88, 0.00, 0.47). Its motion is along (x, y, z) = (0.00, 1.00, 0.00), with an e of 0.27 C/m² in size and a stiffness at zero field of 50.4 GPa. The static permittivity along that normal is 14.6.", "In a film that its substrate holds in the plane, the transverse coefficient e₃₁,f, which is the charge on its faces for a stretch in the plane, is up to 0.47 C/m² in size, with the film's normal along the lattice's [1 −1 0]. With that normal, e₃₁,f is +0.47 C/m² for a stretch along (x, y, z) = (0.45, 0.78, −0.43), against +0.01 for one across that. Of the +0.47, −0.12 comes from the electrons with the atoms held, and +0.59 from the atoms' shifts, to which the vibration at 416 cm⁻¹ (53% Se and 38% Co, by kinetic energy) gives +0.30. The harvesting figure e₃₁,f²/ε is up to 1.7 GPa, with the normal along the lattice's [1 −1 0], where the film's relative permittivity is 14.9.", "In size, the largest longitudinal d is 2.6 pC/N, along the lattice's [1 −1 0]. The largest voltage coefficient g of a plate with electrodes on its faces, which is d over the free crystal's permittivity, both along its normal, is 19.3 mV m/N, along the lattice's [1 −1 0]. The largest shear coefficient of any cut is 6.2 pC/N in size, with the field along (x, y, z) = (−0.93, 0.00, 0.37), and the shear in a plane that contains the field. The crystal isn't polar, so an equal pressure on all sides gives no polarisation."]}, "run_times": {"this_property": ["r²SCAN+U DFPT Γ-point phonons, permittivity and Born charges with their ground state (9 atoms, 150 k-points, further k-points of its own for the field's response): 19 s on 16 vCPUs (AMD EPYC).", "r²SCAN+U single point with Berry-phase polarisation, 5 runs (9 atoms, 5×5×5 k-mesh): 10 to 15 s each on 4 vCPUs (AMD EPYC), summing to 66 s.", "Together these used 9.5 vCPU-minutes."]}}